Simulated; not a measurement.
{"material": "amorphous Hf₆₅Ta₂₃La₁₂ oxide", "family": "amorphous high-κ oxides", "design": {"base": "Hf", "second": "La", "second_percent": 12, "third": "Ta", "third_percent": 23, "fourth": null, "fourth_percent": 0, "nitrogen": 0}, "nominal_atomic_percent": {"Hf": 21.28, "La": 3.93, "O": 67.27, "Ta": 7.53}, "method": "The learned potential PET-MAD-S 1.6 cooled 6 melts of about 102 atoms (starting temperature 4200 to 4500 K) at 93 to 99 K/ps, with its pressure corrected to DFT's, to 45% of their starting temperature, and then to 300 K in a few ps. r²SCAN+rVV10 then relaxed each glass's atoms and volume at 0 K. Springs kept the hot anions from pairing. So fast a quench leaves more disorder than a real glass has, and the composition may really crystallise or unmix. VASP then calculated the cells in r²SCAN+rVV10 at one k-point, without spin. A cell counts as relaxed if no force is over 0.15 eV/Å. A learned potential proposes how the ions follow a strain or a field, and directions in which it slides are pinned. That can leave one cell's modulus a fifth too high. The moduli are Voigt's averages, an upper bound. Neighbours are counted within 1.32 times the cation's usual distance to its three nearest anions, and their means are over the cations. The mean bond length averages each kind of bond's median. The formation energy is from the elements' crystals and molecules, whose runs had their own cutoff and k-meshes, with no correction. The electrons' responses are plain r²SCAN's. The spectrum is of independent electrons on a finer mesh, with the empty bands raised by HSE06's shift. Tauc's line is fitted where α is 30,000 to 200,000 per cm, and no gap is given where it ends well below the cells' lowest transitions. The index is at 633 nm, from ε∞ in a finite field, with that spectrum's dispersion.", "check_against_measurements": {"summary": "Against measurements on dense films and bulk glasses of oxides and oxynitrides, this method's mean error, and its root-mean-square error in a change, were: density 1% low and 5% (45 cases); Young's modulus 18% low and 21% (29 cases); index 1% high and 3% (34 cases); dielectric constant κ 3% low and 37% (76 cases); Tauc gap 13% low and 23% (31 cases, and 1 with no value). Over amorphous materials of all sorts, they were 1% high and 2% for 50 bond lengths, and 1% high and 13% for 53 coordination numbers. No formation energy or thermal conductivity was compared.", "properties": {"density": {"bar": "met", "least_change_taken_as_resolved": "12%"}, "Young's modulus": {"bar": "missed, with an error in a change of 21% (23% among films), against a bar of 11% and 64% for predicting no change", "least_change_taken_as_resolved": "26%"}, "refractive index": {"bar": "missed, with an error in a change of 4.1% among films, against a bar of 3.5% and 19% for predicting no change", "least_change_taken_as_resolved": "7%"}, "dielectric constant κ": {"bar": "missed, with an error in a change of 37% (45% among films), against a bar of 15% and 90% for predicting no change", "least_change_taken_as_resolved": "57%"}, "Tauc gap": {"bar": "missed, with an error in a change of 23%, against a bar of 9% and 39% for predicting no change", "least_change_taken_as_resolved": "26%"}, "mean bond length": {"bar": "missed, with an error in a change of 2.7% among films, against a bar of 2% and 22% for predicting no change", "least_change_taken_as_resolved": "4%"}, "mean coordination number": {"bar": "missed, with an error in a change of 13% (15% among films), against a bar of 10% and 69% for predicting no change", "least_change_taken_as_resolved": "17%"}}}, "density_g_per_cm3": {"mean": 8.549, "standard_error": 0.082, "cells": 6}, "youngs_modulus_gpa": {"mean": 135.606, "standard_error": 2.41, "cells": 6}, "refractive_index": {"mean": 2.087, "standard_error": 0.015, "cells": 4}, "static_dielectric_constant": {"mean": 19.175, "standard_error": 0.923, "cells": 4}, "tauc_gap_ev": {"mean": 5.022, "standard_error": 0.076, "cells": 4}, "mean_coordination": {"mean": 6.415, "standard_error": 0.043, "cells": 6}, "mean_bond_length_angstrom": {"mean": 2.137, "standard_error": 0.004, "cells": 6}, "formation_energy_ev_per_atom": {"mean": -3.578, "standard_error": 0.007, "cells": 6}, "reuss_lower_bound_on_youngs_modulus_gpa": 127.092, "neighbours": {"Hf": {"O": {"number": 6.362, "median_distance_angstrom": 2.099}}, "La": {"O": {"number": 7.708, "median_distance_angstrom": 2.531}}, "O": {"Hf": {"number": 2.012, "median_distance_angstrom": 2.099}, "La": {"number": 0.45, "median_distance_angstrom": 2.531}, "Ta": {"number": 0.659, "median_distance_angstrom": 1.984}}, "Ta": {"O": {"number": 5.891, "median_distance_angstrom": 1.984}}}, "spectrum": {"note": "Near and below the gap it includes the defect states that so fast a quench leaves.", "photon_energy_ev": [4.0, 4.5, 5.0, 5.5, 6.0, 6.5, 7.0, 7.5, 8.0], "epsilon_2": [0.0, 0.001, 0.034, 0.358, 1.282, 2.655, 3.853, 4.656, 5.009]}, "notes_on_the_results": {"remarks": ["HSE06's highest filled and lowest empty levels at Γ, which may be a defect's, lie 5.00, 4.98, 4.61, 4.73 eV apart in the cells. It puts the six levels on each side of the gap 1.09 eV further apart, on average, than r²SCAN does.", "Tauc's line is fitted to the cells' mean r²SCAN spectrum of independent electrons, raised by that much, where α is 30,000 to 200,000 cm⁻¹. α first reaches 10,000 cm⁻¹ at 5.25 eV and 100,000 cm⁻¹ at 5.85 eV.", "The cells' own indices are 2.049, 2.104, 2.119, 2.074, and those cells' mean density is 8.590 g/cm³."]}, "run_times": ["melt and quench on the learned potential PET-MAD-S 1.6 (with VASP's single points, to correct its pressure), 6 runs (98 to 104 atoms): 7,939 to 8,351 s each on 4 vCPUs (AMD EPYC).", "r²SCAN+rVV10 relaxation in VASP, 6 runs (98 to 104 atoms): 588 to 3,905 s each on 16 vCPUs (AMD EPYC).", "r²SCAN response to a field in VASP, 4 runs (101 to 104 atoms): 2,505 to 4,521 s each on 16 vCPUs (AMD EPYC).", "r²SCAN+rVV10 force constants in VASP, 4 runs (101 to 104 atoms): 1,233 to 3,541 s each on 16 vCPUs (AMD EPYC).", "r²SCAN+rVV10 elastic constants in VASP, 6 runs (98 to 104 atoms): 1,085 to 4,345 s each on 16 vCPUs (AMD EPYC, Intel Xeon).", "HSE06 levels in VASP, 4 runs (101 to 104 atoms): 468 to 627 s each on 16 vCPUs (AMD EPYC).", "r²SCAN optical spectrum in VASP, 4 runs (101 to 104 atoms): 1,220 to 2,532 s each on 16 vCPUs (AMD EPYC)."]}